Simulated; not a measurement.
{"series": "the passivants of one O vacancy (at O222, a vacancy of O) in a stack of amorphous Hf₀.₅Zr₀.₅O₂ on amorphous SiO₂, by the passivant", "what_changes": "the passivant", "about": "These values are gathered from the members' own records, and the series may have further members that aren't given here. A pair of members is compared in the methods that have both. The methods disagree on it if two put it in opposite orders, each by more than any stated margin, and it's otherwise too close to tell if one is within that margin. Signs are counted likewise. A percentage is null where the mean size is within the margin. Agreement between methods doesn't show that they're right.", "quantities": [{"quantity": "the binding energy against the free atoms or radicals, in eV, with the Fermi level at mid-gap in amorphous Hf₀.₅Zr₀.₅O₂", "methods_and_checks": ["Plane-wave PAW DFT, with waves that fade out about a cutoff of 510 eV and end at 561, the one k-point (¼, ¼, ¼) and 0.01 eV of Gaussian smearing. The meta-GGA r²SCAN and the screened hybrid HSE06 each relaxed all the atoms, at a fixed lattice. The learned potential PET-MAD proposed the forms. Each defect is in its lowest held charge, and a group such as OH is whole unless a note says otherwise. A layer's band edges are calculated apart, in the same functional on a k-mesh, and lined up by the potential at its inner atoms. They are the bulk material's, and lack a thin layer's confinement, though a monolayer's are those of the lone sheet. A crystal's have r²SCAN's shift from spin–orbit coupling, which nothing else has, and a glass's lie in the tails of its bands. Against 10 measured activation energies of H₂'s reaction with dangling bonds and of the H's loss, with zero-point terms, HSE06 was 0.35 eV off on average (16% of their size). That missed our marks, but beat predicting no change between like cases. The others' mean misses were: HISS 0.36 eV (17%), r²SCAN 0.39 eV (18%). At the Si and Ge of a channel, its barriers counted from H₂ in the gas were on average 0.33 eV too low (21%), and its energies to free an H atom 0.48 eV too high (18%). Some of the measured barriers count from H₂ dissolved in the oxide, which could move that first error by 0.1 eV (6%) either way. Those are all in Si, SiGe, SiC or SiO₂, and no other material's, passivant's or step's energy was checked. r²SCAN's anharmonic X–H stretches were on average 2.6% from 12 measured ones, some of them on free surfaces. That failed our check, as it did no better between like cases than predicting no change. Against 10 measured levels of dangling bonds at Si and SiC under SiO₂, HSE06 was 0.58 eV off on average (28% of the gap). That failed our check, as it did no better between like cases than predicting no change. On Si its +1/0 levels were on average 0.31 eV too low (28%), and its 0/−1 levels 0.13 eV too high (12%). On SiC those of a C adatom over a second-layer C, which may not be the measured centre, were 2.01 eV too high (62%). Against 46 measured levels of main-group defects in bulk crystals, placed in the middle of such stacks' channels, HSE06 gave a value for 43, and was 0.13 eV off on average (7% of the gap). That missed our marks, but beat predicting no change between like cases. Against 24 measured levels of transition metals placed likewise, HSE06 was 0.18 eV off on average (13% of the gap). That passed our check. Against 9 measured levels in insulators, which are less surely assigned, HSE06 gave a value for 7, and was 0.54 eV off on average (8% of the insulator's calculated gap), mostly too low. That missed our marks, but beat predicting no change between like cases. Against 36 measured valence offsets at insulators, HSE06 was 0.73 eV off on average (36% of their size), mostly too low. That missed our marks, but beat predicting no change between like cases. HSE06's isotropic hyperfine couplings were a median of 22% from 9 measured ones. That missed our marks, but beat predicting no change between like cases."], "members": [{"member": "2 F", "note": "At mid-gap HSE06 has the charge +2 when bare, and 0 with the passivant. Bare: In r²SCAN charge +2 lies 0.85 eV lower, by its relaxation alone, once the defect has moved to a site nearby, which isn't counted here. With the passivant: In HSE06's charge 0 the stack has rebonded well beyond the defect, and an atom over 5 Å away has moved by over 1 Å. Its energy and levels include that rearrangement.", "HSE06": 9.4, "HISS": 9.47, "r²SCAN": 10.56}, {"member": "2 H", "note": "At mid-gap HSE06 has the charge +2 when bare, and +2 with the passivant. In HSE06's charge +4 the passivant has left the vacancy's neighbours, and bonds only to O50 and O72. That charge's energies and levels are those of the open vacancy with the passivant beside it. In HSE06's charge +3 the passivant has left the vacancy's neighbours, and bonds only to O50 and O72. That charge's energies and levels are those of the open vacancy with the passivant beside it. Bare: In r²SCAN charge +2 lies 0.85 eV lower, by its relaxation alone, once the defect has moved to a site nearby, which isn't counted here. With the passivant: In r²SCAN charge +4 lies 0.89 eV lower, by its relaxation alone, once the defect has moved to a site nearby, which isn't counted here.", "HSE06": 4.88, "HISS": 5.08, "r²SCAN": 5.16}, {"member": "F", "note": "At mid-gap HSE06 has the charge +2 when bare, and +1 with the passivant. Bare: In r²SCAN charge +2 lies 0.85 eV lower, by its relaxation alone, once the defect has moved to a site nearby, which isn't counted here.", "HSE06": 5.29, "HISS": 5.43, "r²SCAN": 5.92}, {"member": "H", "note": "At mid-gap HSE06 has the charge +2 when bare, and +3 with the passivant. In HSE06's charge +3 the passivant has left the vacancy's neighbours, and bonds only to O50. The vacancy has itself moved or spread, so that charge's energies and levels include a rearrangement, which the bare defect's may lack. In HSE06's charge +2 the passivant has left the vacancy's neighbours, and bonds only to O50. That charge's energies and levels are those of the open vacancy with the passivant beside it. Bare: In r²SCAN charge +2 lies 0.85 eV lower, by its relaxation alone, once the defect has moved to a site nearby, which isn't counted here. With the passivant: In HSE06 these atoms have left their sites in the clean stack, by up to 1.5 Å: in charge +3, O80. The energies and levels of such a charge include that rearrangement. With the passivant: In HSE06's charge +3 the stack has rebonded well beyond the defect, and an atom over 5 Å away has moved by over 1 Å. Its energy and levels include that rearrangement.", "HSE06": 3.17, "HISS": 3.35, "r²SCAN": 3.1}, {"member": "N", "note": "At mid-gap HSE06 has the charge +2 when bare, and −1 with the passivant. In HSE06's charge +5 the passivant has left the vacancy's neighbours, and bonds only to O114 and O50. The vacancy has itself moved or spread, so that charge's energies and levels include a rearrangement, which the bare defect's may lack. In HSE06's charge +4, +3, +2 and +1 the passivated vacancy has moved or spread, by the test that the bare one has. Such a charge's energies and levels include that rearrangement. Bare: In r²SCAN charge +2 lies 0.85 eV lower, by its relaxation alone, once the defect has moved to a site nearby, which isn't counted here. With the passivant: In HSE06 these atoms have left their sites in the clean stack, by up to 5.2 Å: in charge +5, O50, O78, O114 and O207; in charge +4 and +3, N226, O78, O114 and O207; in charge +2 and +1, N226 and O50. The energies and levels of such a charge include that rearrangement. With the passivant: In charge +2 the atoms ended in different forms in HSE06 and r²SCAN, so part of their difference is one of structure. With the passivant: In HSE06's charge +5, +4, +3, +2 and +1 the stack has rebonded well beyond the defect, and an atom over 5 Å away has moved by over 1 Å. Its energy and levels include that rearrangement. With the passivant: In HSE06 the far atoms' potential fits the model of charge +5 and +4 poorly, so its correction is less sure.", "HSE06": 4.01, "HISS": 3.51, "r²SCAN": 4.86}], "agreement": {"margin": 0.05, "all methods": {"on_each_member's_sign": {"agree": 5, "disagree": 0}, "on_each_pair's_order": {"agree": 10, "disagree": 0}}, "HISS against HSE06": {"on_each_member's_sign": {"agree": 5, "disagree": 0}, "on_each_pair's_order": {"agree": 10, "disagree": 0}, "mean_difference": 0.018, "mean_absolute_difference_as_percent_of_the_mean_size": 4.1, "mean_absolute_difference_in_changes_between_members_as_percent_of_their_mean_size": 11.0}, "r²SCAN against HSE06": {"on_each_member's_sign": {"agree": 5, "disagree": 0}, "on_each_pair's_order": {"agree": 10, "disagree": 0}, "mean_difference": 0.57, "mean_absolute_difference_as_percent_of_the_mean_size": 11.2, "mean_absolute_difference_in_changes_between_members_as_percent_of_their_mean_size": 22.1}}}, {"quantity": "the energy that passivation takes up, in eV, with atoms exchanged with their elements and the Fermi level at mid-gap in amorphous Hf₀.₅Zr₀.₅O₂", "methods_and_checks": ["Plane-wave PAW DFT, with waves that fade out about a cutoff of 510 eV and end at 561, the one k-point (¼, ¼, ¼) and 0.01 eV of Gaussian smearing. The meta-GGA r²SCAN and the screened hybrid HSE06 each relaxed all the atoms, at a fixed lattice. The learned potential PET-MAD proposed the forms. Each defect is in its lowest held charge, and a group such as OH is whole unless a note says otherwise. A layer's band edges are calculated apart, in the same functional on a k-mesh, and lined up by the potential at its inner atoms. They are the bulk material's, and lack a thin layer's confinement, though a monolayer's are those of the lone sheet. A crystal's have r²SCAN's shift from spin–orbit coupling, which nothing else has, and a glass's lie in the tails of its bands. Against 10 measured activation energies of H₂'s reaction with dangling bonds and of the H's loss, with zero-point terms, HSE06 was 0.35 eV off on average (16% of their size). That missed our marks, but beat predicting no change between like cases. The others' mean misses were: HISS 0.36 eV (17%), r²SCAN 0.39 eV (18%). At the Si and Ge of a channel, its barriers counted from H₂ in the gas were on average 0.33 eV too low (21%), and its energies to free an H atom 0.48 eV too high (18%). Some of the measured barriers count from H₂ dissolved in the oxide, which could move that first error by 0.1 eV (6%) either way. Those are all in Si, SiGe, SiC or SiO₂, and no other material's, passivant's or step's energy was checked. r²SCAN's anharmonic X–H stretches were on average 2.6% from 12 measured ones, some of them on free surfaces. That failed our check, as it did no better between like cases than predicting no change. Against 10 measured levels of dangling bonds at Si and SiC under SiO₂, HSE06 was 0.58 eV off on average (28% of the gap). That failed our check, as it did no better between like cases than predicting no change. On Si its +1/0 levels were on average 0.31 eV too low (28%), and its 0/−1 levels 0.13 eV too high (12%). On SiC those of a C adatom over a second-layer C, which may not be the measured centre, were 2.01 eV too high (62%). Against 46 measured levels of main-group defects in bulk crystals, placed in the middle of such stacks' channels, HSE06 gave a value for 43, and was 0.13 eV off on average (7% of the gap). That missed our marks, but beat predicting no change between like cases. Against 24 measured levels of transition metals placed likewise, HSE06 was 0.18 eV off on average (13% of the gap). That passed our check. Against 9 measured levels in insulators, which are less surely assigned, HSE06 gave a value for 7, and was 0.54 eV off on average (8% of the insulator's calculated gap), mostly too low. That missed our marks, but beat predicting no change between like cases. Against 36 measured valence offsets at insulators, HSE06 was 0.73 eV off on average (36% of their size), mostly too low. That missed our marks, but beat predicting no change between like cases. HSE06's isotropic hyperfine couplings were a median of 22% from 9 measured ones. That missed our marks, but beat predicting no change between like cases."], "members": [{"member": "2 F", "note": "At mid-gap HSE06 has the charge +2 when bare, and 0 with the passivant. Bare: In r²SCAN charge +2 lies 0.85 eV lower, by its relaxation alone, once the defect has moved to a site nearby, which isn't counted here. With the passivant: In HSE06's charge 0 the stack has rebonded well beyond the defect, and an atom over 5 Å away has moved by over 1 Å. Its energy and levels include that rearrangement.", "HSE06": -7.85, "HISS": -8.17, "r²SCAN": -8.85}, {"member": "2 H", "note": "At mid-gap HSE06 has the charge +2 when bare, and +2 with the passivant. In HSE06's charge +4 the passivant has left the vacancy's neighbours, and bonds only to O50 and O72. That charge's energies and levels are those of the open vacancy with the passivant beside it. In HSE06's charge +3 the passivant has left the vacancy's neighbours, and bonds only to O50 and O72. That charge's energies and levels are those of the open vacancy with the passivant beside it. Bare: In r²SCAN charge +2 lies 0.85 eV lower, by its relaxation alone, once the defect has moved to a site nearby, which isn't counted here. With the passivant: In r²SCAN charge +4 lies 0.89 eV lower, by its relaxation alone, once the defect has moved to a site nearby, which isn't counted here.", "HISS": -0.56, "r²SCAN": -0.5}, {"member": "F", "note": "At mid-gap HSE06 has the charge +2 when bare, and +1 with the passivant. Bare: In r²SCAN charge +2 lies 0.85 eV lower, by its relaxation alone, once the defect has moved to a site nearby, which isn't counted here.", "HSE06": -4.51, "HISS": -4.78, "r²SCAN": -5.07}, {"member": "H", "note": "At mid-gap HSE06 has the charge +2 when bare, and +3 with the passivant. In HSE06's charge +3 the passivant has left the vacancy's neighbours, and bonds only to O50. The vacancy has itself moved or spread, so that charge's energies and levels include a rearrangement, which the bare defect's may lack. In HSE06's charge +2 the passivant has left the vacancy's neighbours, and bonds only to O50. That charge's energies and levels are those of the open vacancy with the passivant beside it. Bare: In r²SCAN charge +2 lies 0.85 eV lower, by its relaxation alone, once the defect has moved to a site nearby, which isn't counted here. With the passivant: In HSE06 these atoms have left their sites in the clean stack, by up to 1.5 Å: in charge +3, O80. The energies and levels of such a charge include that rearrangement. With the passivant: In HSE06's charge +3 the stack has rebonded well beyond the defect, and an atom over 5 Å away has moved by over 1 Å. Its energy and levels include that rearrangement.", "HSE06": -0.91, "HISS": -1.09, "r²SCAN": -0.76}, {"member": "N", "note": "At mid-gap HSE06 has the charge +2 when bare, and −1 with the passivant. In HSE06's charge +5 the passivant has left the vacancy's neighbours, and bonds only to O114 and O50. The vacancy has itself moved or spread, so that charge's energies and levels include a rearrangement, which the bare defect's may lack. In HSE06's charge +4, +3, +2 and +1 the passivated vacancy has moved or spread, by the test that the bare one has. Such a charge's energies and levels include that rearrangement. Bare: In r²SCAN charge +2 lies 0.85 eV lower, by its relaxation alone, once the defect has moved to a site nearby, which isn't counted here. With the passivant: In HSE06 these atoms have left their sites in the clean stack, by up to 5.2 Å: in charge +5, O50, O78, O114 and O207; in charge +4 and +3, N226, O78, O114 and O207; in charge +2 and +1, N226 and O50. The energies and levels of such a charge include that rearrangement. With the passivant: In charge +2 the atoms ended in different forms in HSE06 and r²SCAN, so part of their difference is one of structure. With the passivant: In HSE06's charge +5, +4, +3, +2 and +1 the stack has rebonded well beyond the defect, and an atom over 5 Å away has moved by over 1 Å. Its energy and levels include that rearrangement. With the passivant: In HSE06 the far atoms' potential fits the model of charge +5 and +4 poorly, so its correction is less sure.", "HSE06": 0.9, "HISS": 1.18, "r²SCAN": -0.08}]}, {"quantity": "the level +4/+3 with the passivant, in eV over the valence edge of amorphous Hf₀.₅Zr₀.₅O₂", "methods_and_checks": ["Plane-wave PAW DFT, with waves that fade out about a cutoff of 510 eV and end at 561, the one k-point (¼, ¼, ¼) and 0.01 eV of Gaussian smearing. The meta-GGA r²SCAN and the screened hybrid HSE06 each relaxed all the atoms, at a fixed lattice. The learned potential PET-MAD proposed the forms. Each defect is in its lowest held charge, and a group such as OH is whole unless a note says otherwise. A layer's band edges are calculated apart, in the same functional on a k-mesh, and lined up by the potential at its inner atoms. They are the bulk material's, and lack a thin layer's confinement, though a monolayer's are those of the lone sheet. A crystal's have r²SCAN's shift from spin–orbit coupling, which nothing else has, and a glass's lie in the tails of its bands. Against 10 measured activation energies of H₂'s reaction with dangling bonds and of the H's loss, with zero-point terms, HSE06 was 0.35 eV off on average (16% of their size). That missed our marks, but beat predicting no change between like cases. The others' mean misses were: HISS 0.36 eV (17%), r²SCAN 0.39 eV (18%). At the Si and Ge of a channel, its barriers counted from H₂ in the gas were on average 0.33 eV too low (21%), and its energies to free an H atom 0.48 eV too high (18%). Some of the measured barriers count from H₂ dissolved in the oxide, which could move that first error by 0.1 eV (6%) either way. Those are all in Si, SiGe, SiC or SiO₂, and no other material's, passivant's or step's energy was checked. r²SCAN's anharmonic X–H stretches were on average 2.6% from 12 measured ones, some of them on free surfaces. That failed our check, as it did no better between like cases than predicting no change. Against 10 measured levels of dangling bonds at Si and SiC under SiO₂, HSE06 was 0.58 eV off on average (28% of the gap). That failed our check, as it did no better between like cases than predicting no change. On Si its +1/0 levels were on average 0.31 eV too low (28%), and its 0/−1 levels 0.13 eV too high (12%). On SiC those of a C adatom over a second-layer C, which may not be the measured centre, were 2.01 eV too high (62%). Against 46 measured levels of main-group defects in bulk crystals, placed in the middle of such stacks' channels, HSE06 gave a value for 43, and was 0.13 eV off on average (7% of the gap). That missed our marks, but beat predicting no change between like cases. Against 24 measured levels of transition metals placed likewise, HSE06 was 0.18 eV off on average (13% of the gap). That passed our check. Against 9 measured levels in insulators, which are less surely assigned, HSE06 gave a value for 7, and was 0.54 eV off on average (8% of the insulator's calculated gap), mostly too low. That missed our marks, but beat predicting no change between like cases. Against 36 measured valence offsets at insulators, HSE06 was 0.73 eV off on average (36% of their size), mostly too low. That missed our marks, but beat predicting no change between like cases. HSE06's isotropic hyperfine couplings were a median of 22% from 9 measured ones. That missed our marks, but beat predicting no change between like cases."], "members": [{"member": "2 H", "note": "In HSE06 these two charges are never the lowest together. In HSE06's charge +4 the passivant has left the vacancy's neighbours, and bonds only to O50 and O72. That charge's energies and levels are those of the open vacancy with the passivant beside it. In HSE06's charge +3 the passivant has left the vacancy's neighbours, and bonds only to O50 and O72. That charge's energies and levels are those of the open vacancy with the passivant beside it. Bare: In r²SCAN charge +2 lies 0.85 eV lower, by its relaxation alone, once the defect has moved to a site nearby, which isn't counted here. With the passivant: In r²SCAN charge +4 lies 0.89 eV lower, by its relaxation alone, once the defect has moved to a site nearby, which isn't counted here.", "HSE06": 4.24, "HISS": 4.9, "TASK": 3.88, "r²SCAN": 3.47}, {"member": "N", "note": "In HSE06 these two charges are never the lowest together. In HSE06's charge +5 the passivant has left the vacancy's neighbours, and bonds only to O114 and O50. The vacancy has itself moved or spread, so that charge's energies and levels include a rearrangement, which the bare defect's may lack. In HSE06's charge +4, +3, +2 and +1 the passivated vacancy has moved or spread, by the test that the bare one has. Such a charge's energies and levels include that rearrangement. Bare: In r²SCAN charge +2 lies 0.85 eV lower, by its relaxation alone, once the defect has moved to a site nearby, which isn't counted here. With the passivant: In HSE06 these atoms have left their sites in the clean stack, by up to 5.2 Å: in charge +5, O50, O78, O114 and O207; in charge +4 and +3, N226, O78, O114 and O207; in charge +2 and +1, N226 and O50. The energies and levels of such a charge include that rearrangement. With the passivant: In charge +2 the atoms ended in different forms in HSE06 and r²SCAN, so part of their difference is one of structure. With the passivant: In HSE06's charge +5, +4, +3, +2 and +1 the stack has rebonded well beyond the defect, and an atom over 5 Å away has moved by over 1 Å. Its energy and levels include that rearrangement. With the passivant: In HSE06 the far atoms' potential fits the model of charge +5 and +4 poorly, so its correction is less sure.", "HSE06": 2.41, "HISS": 2.9, "TASK": 1.69, "r²SCAN": 1.66}], "agreement": {"margin": 0.05, "HISS against HSE06": {"on_each_member's_sign": {"agree": 2, "disagree": 0}, "on_each_pair's_order": {"agree": 1, "disagree": 0}, "mean_difference": 0.575, "mean_absolute_difference_as_percent_of_the_mean_size": 17.3, "mean_absolute_difference_in_changes_between_members_as_percent_of_their_mean_size": 9.3}, "TASK against HSE06": {"on_each_member's_sign": {"agree": 2, "disagree": 0}, "on_each_pair's_order": {"agree": 1, "disagree": 0}, "mean_difference": -0.54, "mean_absolute_difference_as_percent_of_the_mean_size": 16.2, "mean_absolute_difference_in_changes_between_members_as_percent_of_their_mean_size": 19.7}, "r²SCAN against HSE06": {"on_each_member's_sign": {"agree": 2, "disagree": 0}, "on_each_pair's_order": {"agree": 1, "disagree": 0}, "mean_difference": -0.76, "mean_absolute_difference_as_percent_of_the_mean_size": 22.9, "mean_absolute_difference_in_changes_between_members_as_percent_of_their_mean_size": 1.1}}}, {"quantity": "the level +3/+2 with the passivant, in eV over the valence edge of amorphous Hf₀.₅Zr₀.₅O₂", "methods_and_checks": ["Plane-wave PAW DFT, with waves that fade out about a cutoff of 510 eV and end at 561, the one k-point (¼, ¼, ¼) and 0.01 eV of Gaussian smearing. The meta-GGA r²SCAN and the screened hybrid HSE06 each relaxed all the atoms, at a fixed lattice. The learned potential PET-MAD proposed the forms. Each defect is in its lowest held charge, and a group such as OH is whole unless a note says otherwise. A layer's band edges are calculated apart, in the same functional on a k-mesh, and lined up by the potential at its inner atoms. They are the bulk material's, and lack a thin layer's confinement, though a monolayer's are those of the lone sheet. A crystal's have r²SCAN's shift from spin–orbit coupling, which nothing else has, and a glass's lie in the tails of its bands. Against 10 measured activation energies of H₂'s reaction with dangling bonds and of the H's loss, with zero-point terms, HSE06 was 0.35 eV off on average (16% of their size). That missed our marks, but beat predicting no change between like cases. The others' mean misses were: HISS 0.36 eV (17%), r²SCAN 0.39 eV (18%). At the Si and Ge of a channel, its barriers counted from H₂ in the gas were on average 0.33 eV too low (21%), and its energies to free an H atom 0.48 eV too high (18%). Some of the measured barriers count from H₂ dissolved in the oxide, which could move that first error by 0.1 eV (6%) either way. Those are all in Si, SiGe, SiC or SiO₂, and no other material's, passivant's or step's energy was checked. r²SCAN's anharmonic X–H stretches were on average 2.6% from 12 measured ones, some of them on free surfaces. That failed our check, as it did no better between like cases than predicting no change. Against 10 measured levels of dangling bonds at Si and SiC under SiO₂, HSE06 was 0.58 eV off on average (28% of the gap). That failed our check, as it did no better between like cases than predicting no change. On Si its +1/0 levels were on average 0.31 eV too low (28%), and its 0/−1 levels 0.13 eV too high (12%). On SiC those of a C adatom over a second-layer C, which may not be the measured centre, were 2.01 eV too high (62%). Against 46 measured levels of main-group defects in bulk crystals, placed in the middle of such stacks' channels, HSE06 gave a value for 43, and was 0.13 eV off on average (7% of the gap). That missed our marks, but beat predicting no change between like cases. Against 24 measured levels of transition metals placed likewise, HSE06 was 0.18 eV off on average (13% of the gap). That passed our check. Against 9 measured levels in insulators, which are less surely assigned, HSE06 gave a value for 7, and was 0.54 eV off on average (8% of the insulator's calculated gap), mostly too low. That missed our marks, but beat predicting no change between like cases. Against 36 measured valence offsets at insulators, HSE06 was 0.73 eV off on average (36% of their size), mostly too low. That missed our marks, but beat predicting no change between like cases. HSE06's isotropic hyperfine couplings were a median of 22% from 9 measured ones. That missed our marks, but beat predicting no change between like cases."], "members": [{"member": "2 H", "note": "In HSE06 these two charges are never the lowest together. In HSE06's charge +4 the passivant has left the vacancy's neighbours, and bonds only to O50 and O72. That charge's energies and levels are those of the open vacancy with the passivant beside it. In HSE06's charge +3 the passivant has left the vacancy's neighbours, and bonds only to O50 and O72. That charge's energies and levels are those of the open vacancy with the passivant beside it. Bare: In r²SCAN charge +2 lies 0.85 eV lower, by its relaxation alone, once the defect has moved to a site nearby, which isn't counted here. With the passivant: In r²SCAN charge +4 lies 0.89 eV lower, by its relaxation alone, once the defect has moved to a site nearby, which isn't counted here.", "HSE06": 0.95, "HISS": 1.25, "TASK": 0.24, "r²SCAN": -0.02}, {"member": "H", "note": "In HSE06 these two charges are never the lowest together. In HSE06's charge +3 the passivant has left the vacancy's neighbours, and bonds only to O50. The vacancy has itself moved or spread, so that charge's energies and levels include a rearrangement, which the bare defect's may lack. In HSE06's charge +2 the passivant has left the vacancy's neighbours, and bonds only to O50. That charge's energies and levels are those of the open vacancy with the passivant beside it. Bare: In r²SCAN charge +2 lies 0.85 eV lower, by its relaxation alone, once the defect has moved to a site nearby, which isn't counted here. With the passivant: In HSE06 these atoms have left their sites in the clean stack, by up to 1.5 Å: in charge +3, O80. The energies and levels of such a charge include that rearrangement. With the passivant: In HSE06's charge +3 the stack has rebonded well beyond the defect, and an atom over 5 Å away has moved by over 1 Å. Its energy and levels include that rearrangement.", "HSE06": 4.64, "HISS": 5.16, "TASK": 4.41, "r²SCAN": 3.91}, {"member": "N", "note": "In HSE06 these two charges are never the lowest together. In HSE06's charge +5 the passivant has left the vacancy's neighbours, and bonds only to O114 and O50. The vacancy has itself moved or spread, so that charge's energies and levels include a rearrangement, which the bare defect's may lack. In HSE06's charge +4, +3, +2 and +1 the passivated vacancy has moved or spread, by the test that the bare one has. Such a charge's energies and levels include that rearrangement. Bare: In r²SCAN charge +2 lies 0.85 eV lower, by its relaxation alone, once the defect has moved to a site nearby, which isn't counted here. With the passivant: In HSE06 these atoms have left their sites in the clean stack, by up to 5.2 Å: in charge +5, O50, O78, O114 and O207; in charge +4 and +3, N226, O78, O114 and O207; in charge +2 and +1, N226 and O50. The energies and levels of such a charge include that rearrangement. With the passivant: In charge +2 the atoms ended in different forms in HSE06 and r²SCAN, so part of their difference is one of structure. With the passivant: In HSE06's charge +5, +4, +3, +2 and +1 the stack has rebonded well beyond the defect, and an atom over 5 Å away has moved by over 1 Å. Its energy and levels include that rearrangement. With the passivant: In HSE06 the far atoms' potential fits the model of charge +5 and +4 poorly, so its correction is less sure.", "HSE06": 2.86, "HISS": 3.35, "TASK": 2.86, "r²SCAN": 2.22}], "agreement": {"margin": 0.05, "HISS against HSE06": {"on_each_member's_sign": {"agree": 3, "disagree": 0}, "on_each_pair's_order": {"agree": 3, "disagree": 0}, "mean_difference": 0.437, "mean_absolute_difference_as_percent_of_the_mean_size": 15.5, "mean_absolute_difference_in_changes_between_members_as_percent_of_their_mean_size": 6.0}, "TASK against HSE06": {"on_each_member's_sign": {"agree": 3, "disagree": 0}, "on_each_pair's_order": {"agree": 3, "disagree": 0}, "mean_difference": -0.313, "mean_absolute_difference_as_percent_of_the_mean_size": 11.1, "mean_absolute_difference_in_changes_between_members_as_percent_of_their_mean_size": 19.2}, "r²SCAN against HSE06": {"on_each_member's_sign": {"agree": 2, "disagree": 0, "too_close_to_tell": 1}, "on_each_pair's_order": {"agree": 3, "disagree": 0}, "mean_difference": -0.78, "mean_absolute_difference_as_percent_of_the_mean_size": 27.7, "mean_absolute_difference_in_changes_between_members_as_percent_of_their_mean_size": 8.9}}}, {"quantity": "the level +2/+1 with the passivant, in eV over the valence edge of amorphous Hf₀.₅Zr₀.₅O₂", "methods_and_checks": ["Plane-wave PAW DFT, with waves that fade out about a cutoff of 510 eV and end at 561, the one k-point (¼, ¼, ¼) and 0.01 eV of Gaussian smearing. The meta-GGA r²SCAN and the screened hybrid HSE06 each relaxed all the atoms, at a fixed lattice. The learned potential PET-MAD proposed the forms. Each defect is in its lowest held charge, and a group such as OH is whole unless a note says otherwise. A layer's band edges are calculated apart, in the same functional on a k-mesh, and lined up by the potential at its inner atoms. They are the bulk material's, and lack a thin layer's confinement, though a monolayer's are those of the lone sheet. A crystal's have r²SCAN's shift from spin–orbit coupling, which nothing else has, and a glass's lie in the tails of its bands. Against 10 measured activation energies of H₂'s reaction with dangling bonds and of the H's loss, with zero-point terms, HSE06 was 0.35 eV off on average (16% of their size). That missed our marks, but beat predicting no change between like cases. The others' mean misses were: HISS 0.36 eV (17%), r²SCAN 0.39 eV (18%). At the Si and Ge of a channel, its barriers counted from H₂ in the gas were on average 0.33 eV too low (21%), and its energies to free an H atom 0.48 eV too high (18%). Some of the measured barriers count from H₂ dissolved in the oxide, which could move that first error by 0.1 eV (6%) either way. Those are all in Si, SiGe, SiC or SiO₂, and no other material's, passivant's or step's energy was checked. r²SCAN's anharmonic X–H stretches were on average 2.6% from 12 measured ones, some of them on free surfaces. That failed our check, as it did no better between like cases than predicting no change. Against 10 measured levels of dangling bonds at Si and SiC under SiO₂, HSE06 was 0.58 eV off on average (28% of the gap). That failed our check, as it did no better between like cases than predicting no change. On Si its +1/0 levels were on average 0.31 eV too low (28%), and its 0/−1 levels 0.13 eV too high (12%). On SiC those of a C adatom over a second-layer C, which may not be the measured centre, were 2.01 eV too high (62%). Against 46 measured levels of main-group defects in bulk crystals, placed in the middle of such stacks' channels, HSE06 gave a value for 43, and was 0.13 eV off on average (7% of the gap). That missed our marks, but beat predicting no change between like cases. Against 24 measured levels of transition metals placed likewise, HSE06 was 0.18 eV off on average (13% of the gap). That passed our check. Against 9 measured levels in insulators, which are less surely assigned, HSE06 gave a value for 7, and was 0.54 eV off on average (8% of the insulator's calculated gap), mostly too low. That missed our marks, but beat predicting no change between like cases. Against 36 measured valence offsets at insulators, HSE06 was 0.73 eV off on average (36% of their size), mostly too low. That missed our marks, but beat predicting no change between like cases. HSE06's isotropic hyperfine couplings were a median of 22% from 9 measured ones. That missed our marks, but beat predicting no change between like cases."], "members": [{"member": "H", "note": "In HSE06 these two charges are never the lowest together. In HSE06's charge +3 the passivant has left the vacancy's neighbours, and bonds only to O50. The vacancy has itself moved or spread, so that charge's energies and levels include a rearrangement, which the bare defect's may lack. In HSE06's charge +2 the passivant has left the vacancy's neighbours, and bonds only to O50. That charge's energies and levels are those of the open vacancy with the passivant beside it. Bare: In r²SCAN charge +2 lies 0.85 eV lower, by its relaxation alone, once the defect has moved to a site nearby, which isn't counted here. With the passivant: In HSE06 these atoms have left their sites in the clean stack, by up to 1.5 Å: in charge +3, O80. The energies and levels of such a charge include that rearrangement. With the passivant: In HSE06's charge +3 the stack has rebonded well beyond the defect, and an atom over 5 Å away has moved by over 1 Å. Its energy and levels include that rearrangement.", "HSE06": 1.68, "HISS": 2.14, "TASK": 0.96, "r²SCAN": 0.81}, {"member": "N", "note": "In HSE06 these two charges are never the lowest together. In HSE06's charge +5 the passivant has left the vacancy's neighbours, and bonds only to O114 and O50. The vacancy has itself moved or spread, so that charge's energies and levels include a rearrangement, which the bare defect's may lack. In HSE06's charge +4, +3, +2 and +1 the passivated vacancy has moved or spread, by the test that the bare one has. Such a charge's energies and levels include that rearrangement. Bare: In r²SCAN charge +2 lies 0.85 eV lower, by its relaxation alone, once the defect has moved to a site nearby, which isn't counted here. With the passivant: In HSE06 these atoms have left their sites in the clean stack, by up to 5.2 Å: in charge +5, O50, O78, O114 and O207; in charge +4 and +3, N226, O78, O114 and O207; in charge +2 and +1, N226 and O50. The energies and levels of such a charge include that rearrangement. With the passivant: In charge +2 the atoms ended in different forms in HSE06 and r²SCAN, so part of their difference is one of structure. With the passivant: In HSE06's charge +5, +4, +3, +2 and +1 the stack has rebonded well beyond the defect, and an atom over 5 Å away has moved by over 1 Å. Its energy and levels include that rearrangement. With the passivant: In HSE06 the far atoms' potential fits the model of charge +5 and +4 poorly, so its correction is less sure.", "HSE06": 2.48, "HISS": 3.04, "TASK": 1.59, "r²SCAN": 1.58}], "agreement": {"margin": 0.05, "HISS against HSE06": {"on_each_member's_sign": {"agree": 2, "disagree": 0}, "on_each_pair's_order": {"agree": 1, "disagree": 0}, "mean_difference": 0.51, "mean_absolute_difference_as_percent_of_the_mean_size": 24.5, "mean_absolute_difference_in_changes_between_members_as_percent_of_their_mean_size": 12.5}, "TASK against HSE06": {"on_each_member's_sign": {"agree": 2, "disagree": 0}, "on_each_pair's_order": {"agree": 1, "disagree": 0}, "mean_difference": -0.805, "mean_absolute_difference_as_percent_of_the_mean_size": 38.7, "mean_absolute_difference_in_changes_between_members_as_percent_of_their_mean_size": 21.2}, "r²SCAN against HSE06": {"on_each_member's_sign": {"agree": 2, "disagree": 0}, "on_each_pair's_order": {"agree": 1, "disagree": 0}, "mean_difference": -0.885, "mean_absolute_difference_as_percent_of_the_mean_size": 42.5, "mean_absolute_difference_in_changes_between_members_as_percent_of_their_mean_size": 3.8}}}]}